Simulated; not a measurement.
{"formula": "Cu2AsO5", "space_group": "Cmcm", "property": "relaxed structure and formation energy", "method": {"name": "r²SCAN", "program": "dft", "known_error": "On oxides and halides in our tests, it missed measured formation enthalpies by 0.07 eV per atom and volumes by 1% on average. Its competing phases and elements may have used any of our builds. Put on one zero, their energies agreed within 0.13 meV per atom in nine of ten, but about one magnetic run in fifty ended in another state."}, "notes": ["A learned potential took the relaxation's first steps, and DFT finished it. No distortion of lower symmetry was looked for, except any that an order of spins or orbitals brings, so the crystal may be unstable against one.", "The hull is built from a list of measured and predicted phases of these elements, in the same method. Most of those were relaxed by a learned potential and then loosely by DFT, which in a few left the potential's cell as it was.", "In our tests the cohesive energies of 22 transition metals missed by 0.4 eV per atom on average, and a compound carries its elements' errors in proportion.", "A label such as O1 counts that element's sites, in the structure's order.", "The formation energy is relative to fcc Cu, black As (not its usual form) and O₂ molecules.", "Its gap is called direct or indirect in the zone of the magnetic cell, which is twice as large as the crystal's primitive cell and folds its bands.", "r²SCAN can choose the wrong magnetic order, or give one to a crystal that really has none."], "caution": "Some of these results are doubtful; see the notes after them.", "values": {"formation_energy_eV_per_atom": -0.861, "energy_above_hull_meV_per_atom": 113, "cohesive_energy_eV_per_atom": 3.97, "band_gap_eV": 0.28, "gap_is_direct": false, "least_direct_gap_eV": 0.31, "density_g_per_cm3": 5.47, "volume_Å3_per_atom": 10.7, "magnetic_order": "antiferromagnetic", "kind_of_order_is_decided_in_this_method": true, "net_moment_μB_per_formula_unit": 0.0, "dimensions_of_bonding": 3, "is_polar": false, "nearest_neighbours_Å": {"As–O": 1.74, "Cu–O": 1.94}, "neighbours": {"Cu": "6 O (5 at 1.94 to 2.04 and 1 at 2.38 Å)", "As": "6 O (2 at 1.74, 2 at 1.87 and 2 at 1.96 Å) [AsO₆ octahedron, uneven bonds, angles 81 to 99°]", "O1": "2 As at 1.96 Å and 2 Cu at 1.99 Å", "O2": "1 As at 1.74 Å and 2 Cu at 1.94 and 2.04 Å", "O3": "1 As at 1.87 Å and 3 Cu (2 at 1.95 and 1 at 2.38 Å)"}, "shortest_distances_of_other_pairs_Å": {"Cu–Cu": 3.13}, "lowest_mixture_of_other_formulas": [{"formula": "Cu3(AsO4)2", "space_group": "P-1", "share_of_atoms": 0.812, "formation_energy_eV_per_atom": -1.077, "structure_is_from": "the Materials Project"}, {"formula": "Cu3O4", "space_group": "P2_1/c", "share_of_atoms": 0.146, "formation_energy_eV_per_atom": -0.668, "structure_is_by_analogy": true}, {"formula": "O2", "space_group": "C2/m", "share_of_atoms": 0.042, "formation_energy_eV_per_atom": -0.028, "structure_is_from": "the Materials Project"}], "energy_above_that_mixture_meV_per_atom": 113}, "measured": ["Measured on Cu2AsO5 (Pnnm): volume 13.06 Å³/atom (diffraction)."], "structure": {"cell": {"a": 3.804, "b": 9.699, "c": 9.286}, "sites": [["Cu", "8f", 0, 0.1436, 0.077], ["As", "4c", 0, 0.8116, 0.25], ["O", "4c", 0, 0.2643, 0.25], ["O", "8f", 0, 0.064, 0.6146], ["O", "8f", 0, 0.3192, 0.6018]], "relaxed_in": "r²SCAN", "before_relaxation": {"source": "a calculated one from the Alexandria database", "space_group": "Cmcm", "cell": {"a": 3.868, "b": 10.067, "c": 9.273}, "sites": [["Cu", "8f", 0, 0.1412, 0.0778], ["As", "4c", 0, 0.8025, 0.25], ["O", "4c", 0, 0.2511, 0.25], ["O", "8f", 0, 0.0724, 0.6145], ["O", "8f", 0, 0.3262, 0.6005]]}}, "notes_on_the_results": {"notes": ["Through its 6 O, Cu shares edges with 3 Cu and 3 As, and corners with 3 Cu (Cu–O–Cu 108 to 155°) and 1 As. Through its 6 O, As shares edges with 6 Cu, and corners with 2 Cu and 2 As (As–O–As 153°).", "Another structure of this formula, one from the Materials Project in space group P2_1/c, lies 75 meV per atom below the crystal. That structure has a formation energy of −0.936 eV per atom and 12.4 Å³ per atom, and is listed with 32 atoms in its primitive cell. On its own mesh of k-points, that structure's gap is 0.3 eV in r²SCAN (a full calculation may find another magnetic order, and a gap that differs by about 1 eV). The Materials Project or the COD lists a sample in that space group.", "Without a U, the gap in r²SCAN of a compound with moments on an open d shell can be several times too narrow."]}, "run_times": {"relaxation_and_ground_state": ["The learned potential PET-MAD, first guess at the structure, which DFT may not use (16 atoms): 15 s on 4 vCPUs (AMD EPYC).", "r²SCAN single point, 2 runs (16 atoms): 14 s (180 k-points, light settings) and 19 s (72 k-points, spin-polarised) on 4 vCPUs (Intel Xeon).", "r²SCAN single point, 17 runs (spin-polarised): from 6 s (32 atoms, 90 k-points, light settings) to 41 s (32 atoms, 108 k-points) on 16 vCPUs, summing to 5.4 min.", "r²SCAN relaxation, 2 runs (spin-polarised): 36 s (32 atoms, 48 k-points, 6 steps) and 93 s (16 atoms, 240 k-points, 10 steps) on 16 vCPUs (Intel Xeon).", "r²SCAN single point with band energies, 3 runs (32 atoms, 108 k-points, spin-polarised): from 37 s (bands at 17 k-points) to 90 s (bands at 69 k-points) on 16 vCPUs, summing to 2.8 min.", "Together these used 2.8 vCPU-hours."]}}